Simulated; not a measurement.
{"formula": "Sr2CoB10", "space_group": "Pbam", "property": "relaxed structure and formation energy", "method": {"name": "r²SCAN", "program": "dft", "known_error": "On magnetic metals in our tests, it missed measured formation enthalpies by 0.08 eV per atom and volumes by 2% on average. Its competing phases and elements may have used any of our builds. Put on one zero, their energies agreed within 0.13 meV per atom in nine of ten, but about one magnetic run in fifty ended in another state."}, "notes": ["A learned potential took the relaxation's first steps, and DFT finished it. No distortion of lower symmetry was looked for, except any that an order of spins or orbitals brings, so the crystal may be unstable against one.", "The hull is built from a list of measured and predicted phases of these elements, in the same method. Most of those were relaxed by a learned potential and then loosely by DFT, which in a few left the potential's cell as it was.", "In our tests the cohesive energies of 22 transition metals missed by 0.4 eV per atom on average, and a compound carries its elements' errors in proportion.", "A label such as B1 counts that element's sites, in the structure's order.", "Our list of phases has no other structure of this formula, so none was compared.", "r²SCAN puts the magnetic metals Cr, Fe and Co too low in energy beside many of their compounds, so one that has been made can seem unstable, most of all where that element is among its competing phases. In our tests, the formation energies of CoSb, Co₂P, Zr₂Co, HfCo₂, FeGe, FeSi and Cr₃Si lay about 0.1 to 0.2 eV per atom above measured ones, but those of Pt's alloys with Cr or Fe (CrPt₃, FePt, FePt₃ and Fe₃Pt) lay about as far below.", "r²SCAN can give a metal moments that are too large, or that the real one lacks, and can choose the wrong order."], "caution": "Some of these results are doubtful; see the notes after them.", "structure": {"cell": {"a": 5.692, "b": 11.311, "c": 4.253}, "sites": [["Sr", "4g", 0.1884, 0.3623, 0], ["Co", "2b", 0, 0, 0.5], ["B", "4h", 0.0283, 0.1858, 0.5], ["B", "4h", 0.1302, 0.5416, 0.5], ["B", "4h", 0.1659, 0.697, 0.5], ["B", "8i", 0.1951, 0.1116, 0.2045]], "relaxed_in": "r²SCAN", "before_relaxation": {"source": "a calculated one from the Alexandria database", "space_group": "Pbam", "cell": {"a": 5.713, "b": 11.36, "c": 4.239}, "sites": [["Sr", "4g", 0.193, 0.3636, 0], ["Co", "2b", 0, 0, 0.5], ["B", "4h", 0.0316, 0.1867, 0.5], ["B", "4h", 0.1285, 0.5417, 0.5], ["B", "4h", 0.162, 0.697, 0.5], ["B", "8i", 0.1972, 0.1121, 0.2028]]}}, "values": {"formation_energy_eV_per_atom": -0.417, "energy_above_hull_meV_per_atom": 64, "cohesive_energy_eV_per_atom": 5.82, "band_gap_eV": 0.0, "states_at_fermi_level_per_eV_per_atom": 0.02, "unenhanced_sommerfeld_coefficient_mJ_per_K2_per_mol_of_atoms": 0.06, "density_g_per_cm3": 4.15, "volume_Å3_per_atom": 10.53, "magnetic_order": "antiferromagnetic", "kind_of_order_is_decided_in_this_method": true, "net_moment_μB_per_formula_unit": 0.0, "dimensions_of_bonding": 3, "is_polar": false, "nearest_neighbours_Å": {"B–B": 1.73, "Co–B": 2.1, "Sr–B": 2.93}, "neighbours": {"Sr": "20 B at 2.93 to 3.06 Å and 2 Co at 3.18 Å", "Co": "8 B (4 at 2.10, 2 at 2.11 and 2 at 2.16 Å) and 4 Sr at 3.18 Å", "B1": "4 B (1 at 1.73, 1 at 1.75 and 2 at 1.78 Å), 1 Co at 2.11 Å and 4 Sr (2 at 2.93 and 2 at 3.06 Å)", "B2": "4 B (1 at 1.76, 1 at 1.77 and 2 at 1.79 Å), 1 Co at 2.16 Å and 4 Sr (2 at 2.96 and 2 at 3.00 Å)", "B3": "5 B (1 at 1.73, 1 at 1.75 and 3 at 1.77 Å) and 4 Sr (2 at 2.95 and 2 at 3.01 Å)", "B4": "4 B at 1.74 to 1.79 Å, 1 Co at 2.10 Å and 4 Sr at 2.95 to 3.03 Å"}, "shortest_distances_of_other_pairs_Å": {"Sr–Sr": 3.78}, "lowest_mixture_of_other_formulas": [{"formula": "SrB6", "space_group": "Pm-3m", "share_of_atoms": 0.808, "formation_energy_eV_per_atom": -0.527, "structure_is_from": "the Materials Project"}, {"formula": "SrCo2B2", "space_group": "I4/mmm", "share_of_atoms": 0.192, "formation_energy_eV_per_atom": -0.286, "structure_is_from": "Alexandria"}], "energy_above_that_mixture_meV_per_atom": 64}, "notes_on_the_results": {"notes": ["The states at the Fermi level are averaged over about 0.1 eV. Its bands overlap so little that this average may be what gives it most of them, so they and the Sommerfeld coefficient are only rough.", "The formation energy is relative to fcc Sr (ferromagnetic in r²SCAN, unlike the real metal; the moments lower that metal by about 8 meV per Sr atom), ferromagnetic fcc Co (lower in r²SCAN than its usual form) and α-rhombohedral B.", "It has no gap, as the valence and conduction bands overlap, by at least 0.05 eV."]}, "run_times": {"relaxation_and_ground_state": ["The learned potential PET-OMat, first guess at the structure, which DFT may not use (26 atoms): 10 s on 4 vCPUs (AMD EPYC).", "r²SCAN single point (26 atoms, 32 k-points, spin-polarised): 35 s on 4 vCPUs (Intel Xeon).", "r²SCAN single point, 16 runs: from 8 s (26 atoms, 180 k-points, light settings) to 44 s (52 atoms, 144 k-points, spin-polarised) on 16 vCPUs, summing to 5.7 min.", "r²SCAN relaxation, 2 runs (spin-polarised): 19 s (26 atoms, 140 k-points, 6 steps) and 67 s (52 atoms, 96 k-points, 5 steps) on 16 vCPUs (AMD EPYC).", "r²SCAN single point with band energies, 3 runs (52 atoms, 144 k-points, spin-polarised): from 66 s (bands at 29 k-points) to 5.0 min (bands at 96 k-points) on 16 vCPUs, summing to 7.5 min.", "Together these used 3.9 vCPU-hours."]}}